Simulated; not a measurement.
{"formula": "Rb2LiCaCl5", "space_group": "Cmc2_1", "property": "band gap", "method": {"name": "HSE06, without phonons or spin–orbit coupling, but for the values that name the coupling", "program": "dft"}, "structure": {"cell": {"a": 4.177, "b": 18.342, "c": 13.104}, "sites": [["Rb", "4a", 0, 0.1065, 0], ["Rb", "4a", 0, 0.1286, 0.3689], ["Li", "4a", 0, 0.4481, 0.2405], ["Ca", "4a", 0, 0.2049, 0.6654], ["Cl", "4a", 0, 0.0559, 0.652], ["Cl", "4a", 0, 0.288, 0.0281], ["Cl", "4a", 0, 0.3138, 0.3031], ["Cl", "4a", 0, 0.3494, 0.6811], ["Cl", "4a", 0, 0.5011, 0.3966]], "relaxed_in": "r²SCAN+rVV10", "starting_structure": "a calculated one from the Alexandria database"}, "values": {"band_gap_eV": 6.56, "gap_type": "direct", "valence_top_at": "Γ", "conduction_bottom_at": "Γ", "least_direct_gap_eV": 6.56, "band_gap_with_spin_orbit_eV": 6.54}, "ground_state": {"method": "r²SCAN+rVV10", "program": "dft", "energy_above_hull_meV_per_atom": 16, "band_gap_eV": 5.67, "magnetic_order": "none"}, "notes_on_the_results": {"notes": ["The gap with spin–orbit coupling is HSE06's, less the 0.02 eV that the coupling takes from the gap in r²SCAN on this structure."], "on_the_method": {"known_error": "In our tests on 19 halides to which it gave over 6 eV, HSE06 was 2 eV narrower than the measured gap on average."}}, "run_times": {"this_property": ["HSE06 single point with band energies (18 atoms, 10 k-points, bands at 4 k-points): 25 s on 16 vCPUs (Intel Xeon).", "r²SCAN single point, 2 runs (18 atoms): 12 s (20 k-points) and 18 s (80 k-points) on 4 vCPUs.", "r²SCAN single point with band energies (18 atoms, 20 k-points, bands at 48 k-points): 18 s on 16 vCPUs (Intel Xeon).", "r²SCAN single point with band energies (18 atoms, 20 k-points, bands at 8 k-points): 16 s on 4 vCPUs (Intel Xeon).", "r²SCAN+SOC single point with band energies (18 atoms, 20 k-points, with a search for the band edges over many further k-points): 77 s on 16 vCPUs (AMD EPYC).", "Together these used 35 vCPU-minutes.", "Of these, the runs added for a study of the band edges with spin–orbit coupling (methods run: r²SCAN, r²SCAN+SOC) used 28 vCPU-minutes.", "A calculation may also rest on runs that weren't added for it."]}}